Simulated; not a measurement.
{"formula": "Sc3ZrIr4", "space_group": "R-3m", "property": "relaxed structure and formation energy", "method": {"name": "r²SCAN", "program": "our DFT code", "known_error": "On alloys and other crystals with few anions or none in our tests, it missed measured formation enthalpies by 0.05 eV per atom and volumes by 1.5% on average. Its competing phases and elements may have used any of our builds. Put on one zero, their energies agreed within 0.13 meV per atom in nine of ten, but about one magnetic run in fifty ended in another state."}, "notes": ["A learned potential took the relaxation's first steps, and DFT finished it. No distortion of lower symmetry was looked for, except any that an order of spins or orbitals brings, so the crystal may be unstable against one.", "The values with spin–orbit coupling rest on a further run, with no atom moved and the spins started along c. All the others leave it out. In our tests on six compounds, our DFT code and VASP differed by 0.01 eV per atom on average in the coupling's effect on the formation energy.", "The hull is built from a list of measured and predicted phases of these elements, in the same method. Most of those were relaxed by a learned potential and then loosely by DFT, which in a few left the potential's cell as it was.", "In our tests the cohesive energies of 22 transition metals missed by 0.4 eV per atom on average, and a compound carries its elements' errors in proportion.", "The states at the Fermi level are averaged over about 0.1 eV.", "A label such as Sc1 counts that element's sites, in the structure's order.", "The formation energy is relative to hcp Sc (ferromagnetic in r²SCAN, unlike the real metal; the moments lower that metal by about 40 meV per Sc atom), ω-Zr (lower in r²SCAN than its usual form) and fcc Ir.", "Our list of phases has no other structure of this formula, so none was compared."], "caution": "Some of these results are doubtful; see the notes after them.", "structure": {"cell": {"a": 4.583, "c": 22.445}, "sites": [["Sc", "3a", 0, 0, 0], ["Sc", "6c", 0, 0, 0.252], ["Zr", "3b", 0, 0, 0.5], ["Ir", "6c", 0, 0, 0.1259], ["Ir", "6c", 0, 0, 0.3759]], "relaxed_in": "r²SCAN", "before_relaxation": {"source": "a calculated one from the Alexandria database", "space_group": "R-3m", "cell": {"a": 4.606, "c": 22.546}, "sites": [["Sc", "3a", 0, 0, 0], ["Sc", "6c", 0, 0, 0.2519], ["Zr", "3b", 0, 0, 0.5], ["Ir", "6c", 0, 0, 0.1257], ["Ir", "6c", 0, 0, 0.3757]]}}, "values": {"formation_energy_eV_per_atom": -1.057, "energy_above_hull_meV_per_atom": 27, "cohesive_energy_eV_per_atom": 6.84, "band_gap_eV": 0.0, "states_at_fermi_level_per_eV_per_atom": 0.44, "unenhanced_sommerfeld_coefficient_mJ_per_K2_per_mol_of_atoms": 1.04, "density_g_per_cm3": 12.14, "volume_Å3_per_atom": 17.01, "magnetic_order": "ferromagnetic", "kind_of_order_is_decided_in_this_method": false, "net_moment_μB_per_formula_unit": 0.87, "formation_energy_with_spin_orbit_eV_per_atom": -1.039, "band_gap_with_spin_orbit_eV": 0.0, "states_at_fermi_level_with_spin_orbit_per_eV_per_atom": 0.5, "dimensions_of_bonding": 3, "is_polar": false, "nearest_neighbours_Å": {"Sc–Ir": 2.78, "Zr–Ir": 2.79}, "neighbours": {"Sc1": "8 Ir (6 at 2.81 and 2 at 2.83 Å) and 6 Sc at 3.21 Å", "Sc2": "8 Ir (1 at 2.78, 3 at 2.79 and 4 at 2.83 Å), 3 Sc at 3.21 Å and 3 Zr at 3.27 Å", "Zr": "8 Ir (2 at 2.79 and 6 at 2.80 Å) and 6 Sc at 3.27 Å", "Ir1": "3 Zr at 2.80 Å, 5 Sc at 2.83 Å and 6 Ir (3 at 3.22 and 3 at 3.24 Å)", "Ir2": "7 Sc (1 at 2.78, 3 at 2.79 and 3 at 2.81 Å), 1 Zr at 2.79 Å and 6 Ir (3 at 3.24 and 3 at 3.26 Å)"}, "lowest_mixture_of_other_formulas": [{"formula": "ScIr", "space_group": "Pm-3m", "share_of_atoms": 0.75, "formation_energy_eV_per_atom": -1.122, "structure_is_from": "the Materials Project"}, {"formula": "ZrIr", "space_group": "Cmcm", "share_of_atoms": 0.25, "formation_energy_eV_per_atom": -0.972, "structure_is_from": "the Materials Project"}], "energy_above_that_mixture_meV_per_atom": 27}, "notes_on_the_results": {"notes": ["The magnetic order is undecided, since the lowest states are too close to rank with confidence. DFT often gives a metal weak moments that the real one lacks, so this one's may not be real."]}, "run_times": {"relaxation_and_ground_state": ["The learned potential PET-MAD, first guess at the structure, which DFT may not use (8 atoms): 10 s on 4 vCPUs (AMD EPYC).", "Our DFT code, r²SCAN single point, 9 runs: from 6 s (8 atoms, 64 k-points, spin-polarised) to 85 s (16 atoms, 128 k-points, spin-polarised, light settings) on 4 vCPUs (AMD EPYC), summing to 4.3 min.", "Our DFT code, r²SCAN single point (8 atoms, 864 k-points, spin-polarised): 13 s on 16 vCPUs (AMD EPYC).", "Our DFT code, r²SCAN relaxation, 2 runs (8 atoms, 256 k-points, spin-polarised, 5 steps): 12 to 13 s each on 16 vCPUs (AMD EPYC).", "Our DFT code, r²SCAN single point with band energies (8 atoms, 864 k-points, bands at 154 k-points, spin-polarised): 22 s on 16 vCPUs (AMD EPYC).", "Our DFT code, r²SCAN single point with density of states (8 atoms, 196 k-points, 1,568-point k-mesh for the density of states, spin-polarised): 13 s on 16 vCPUs (AMD EPYC).", "Our DFT code, r²SCAN+SOC single point with density of states (8 atoms, 196 k-points, 1,568-point k-mesh for the density of states): 31 s on 16 vCPUs (AMD EPYC).", "Together these used 46 vCPU-minutes."]}}